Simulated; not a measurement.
{"formula": "C18H14N4S3", "space_group": "C2/c", "property": "refractive index and optical absorption", "method": {"name": "r²SCAN+rVV10 by independent particles, moved to HSE06's gap, without excitons, local fields, phonons or spin–orbit coupling", "program": "dft", "known_error": "In our tests on three crystals of molecules or rare-gas atoms the refractive index was 6 to 9% too high, partly because their relaxed cells are denser than the measured ones."}, "notes": ["Local fields, which are strong in a molecule or a molecular ion, would lower the index most along its bonds, and can halve the birefringence.", "The onsets rest on HSE06's gap, which is too narrow in such crystals, and leave out excitons, which lower a real edge and so take back much of that error, or reverse it. In our two tests, that gap lay 0.3 and 0.4 eV above the measured edge of absorption.", "Coordinates of k are in the reciprocal axes of the conventional cell."], "caution": "The crystal's structure or ground state is in some doubt; see the notes after the results.", "values": {"refractive_index_at_long_wavelengths": 2.02, "electronic_permittivity": 4.09, "refractive_index_at_589_nm": 2.25, "refractive_index_at_589_nm_by_polarisation": {"along a": 1.62, "along b": 2.42, "perpendicular to the ab plane": 2.58}, "birefringence_at_long_wavelengths": 0.646, "birefringence_at_589_nm": 0.964, "abbe_number": null, "onset_of_direct_absorption_at_1_per_μm_eV": 2.5, "onset_above_band_gap_eV": 0.12, "onset_of_direct_absorption_at_10_per_μm_eV": 2.61, "direct_absorption_at_589_nm_per_μm": 0, "efficiency_of_an_ideal_solar_cell_0.5_μm_thick_by_direct_absorption_percent": 12.7}, "structure": {"cell": {"a": 13.645, "b": 12.056, "c": 11.913, "beta": 124}, "sites": [["C", "8f", 0.0089, 0.2265, 0.3907], ["C", "8f", 0.0353, 0.4177, 0.3219], ["C", "8f", 0.0425, 0.3787, 0.8224], ["C", "8f", 0.079, 0.4808, 0.8932], ["C", "8f", 0.0859, 0.1237, 0.4302], ["C", "8f", 0.1401, 0.3765, 0.542], ["C", "8f", 0.1473, 0.4909, 0.532], ["C", "8f", 0.1964, 0.3368, 0.6758], ["C", "8f", 0.2478, 0.4225, 0.7664], ["H", "8f", 0.0304, 0.231, 0.0506], ["H", "8f", 0.034, 0.0509, 0.4209], ["H", "8f", 0.0643, 0.2243, 0.2153], ["H", "8f", 0.119, 0.1106, 0.3664], ["H", "8f", 0.1626, 0.1289, 0.5349], ["H", "8f", 0.1993, 0.2519, 0.7063], ["H", "8f", 0.204, 0.0823, 0.1246], ["N", "8f", 0.0728, 0.3309, 0.4137], ["N", "8f", 0.0744, 0.2771, 0.8755], ["S", "4e", 0, 0.8091, 0.25], ["S", "8f", 0.227, 0.4499, 0.1894]], "relaxed_in": "r²SCAN+rVV10", "starting_structure": "a measured one from the Crystallography Open Database"}, "ground_state": {"method": "r²SCAN+rVV10", "program": "dft", "energy_above_hull_meV_per_atom": 233, "magnetic_order": "none"}, "notes_on_the_results": {"notes": ["Every transition is moved up by 0.53 eV, which makes the least direct gap 2.38 eV, as in HSE06. That is also its band gap.", "The transition across r²SCAN+rVV10's least direct gap, at a point near k = (0, 0.8, 0), is forbidden or nearly so: its Kane energy 2|p|²/m is under 0.01 eV. The first transition at that point whose mean Kane energy is 1 eV or more lies 0.84 eV higher.", "Some polarisation reaches 1 per μm at 2.46 eV, and at 3.12 eV all of them do, a spread of 0.66 eV. The first polarisation lies along b and the last at 9° from a, 90° apart.", "Up to 9 eV, the mean ε₂, smoothed by 0.1 eV, has 5 peaks, of which the lowest in energy and the most prominent are 3.0 at 2.8 eV, 4.6 at 3.2 eV, 1.8 at 5.2 eV and 1.9 at 7.4 eV.", "The mean index rises by 0.5453 from 656 to 486 nm, for an Abbe number of 2.3, which doesn't count, since the crystal absorbs at or near those wavelengths.", "Sunlight (AM1.5G) offers 7.7 mA/cm² above the band gap of 2.38 eV, of which a film 500 nm thick on a mirror, with no reflection at its front, absorbs 6.6. With only the radiative loss of a perfect absorber with that gap, a film's efficiency would be 12.7%.", "The remaining notes are on the crystal's structure and ground state.", "In our tests on crystals of molecules, so narrow a gap in r²SCAN+rVV10 was typically 25 to 40% narrower than HSE06's, which may itself be too narrow."]}, "run_times": {"this_property": ["HSE06 single point with band energies (78 atoms, 12 k-points, bands at 5 k-points): 52 s on 32 vCPUs (Intel Xeon).", "r²SCAN+rVV10 single point with independent-particle optics (78 atoms, 24 k-points, 12-point k-mesh for the optics, 317 bands, k·p interpolation between the k-points): 69 s on 16 vCPUs (Intel Xeon).", "r²SCAN+rVV10 single point with independent-particle optics (78 atoms, 24 k-points, 1 k-point for the optics, 102 empty bands): 21 s on 16 vCPUs (AMD EPYC).", "Together these used 52 vCPU-minutes."]}}